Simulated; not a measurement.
{"material": "amorphous SiO₂/largely crystalline HfO₂ with an oxide layer of 75% B and 25% Ti", "family": "dipole layers between amorphous silica and largely crystalline hafnia", "design": {"dopant": "B", "codopant": "Ti", "share": 25}, "added_cations_1e14_per_cm2": {"B": 5.44, "Ti": 1.81}, "method": "Learned potentials made this structure. NEP89 quenched the two films, and PET-MAD relaxed them, and then, with every mass set to 25 u, melted the middle of the stack at 5000 K, held it at 3200 K for 4.5 ps, cooled it to 1400 K in 9 ps and then to 100 K, and relaxed it. r²SCAN at 500 eV (PAW, Γ point, dipole correction) then relaxed it for up to 12 steps, towards 0.12 eV/Å. Atoms tagged 0 stayed where the potentials put them, and those tagged 2 moved as one body. The undoped stacks' and crystalline oxides' values were calculated beforehand in the DFT code, with the same PAW files. A threshold shift is the vacuum step of a blank, which is the same stack with a layer of HfO₂, less this stack's.", "check_against_measurements": "This method missed its check: for six elements, differences between mean shifts were 0.32 V off, where 0.25 was allowed and predicting no change gives 0.44. That supports a large change's direction, and not its size. The other quantities are unchecked. No measured shift was compared for B. Measured with Ti alone, in other stacks: about +0.25 V for 1 nm of its oxide (Maeng et al., Applied Physics Letters 96, 082905, 2010).", "limits": "There is no silicon channel, gate metal or fixed charge, and the layer was put at the interface by hand. The potentials have no explicit long-range electrostatics. PET-MAD's energies favour large dipoles more than r²SCAN's do, so it probably exaggerates differences between layers. The slab's free faces can set its gap. The melt's height is fixed by an assumed volume for each oxide, which the added thickness mostly repeats.", "note": "This is one small glass. Its step scatters from glass to glass by 0.6 to 1.2 V, depending on the layer, so only the mean of many is a prediction. A state's shares are as the DFT code divides it among the atoms, and another division would give other shares.", "zero_of_the_shifts": "The blank only adds HfO₂ to HfO₂, which should shift nothing, yet its vacuum step lies 0.26 ± 0.05 V from that of the stack with no layer, for an unknown cause. So the zero of these shifts is unsure by about that much, and those from the blank were mostly more negative than the measured ones. This layer's mean shift is negative from the blank and positive from the stack with no layer, so the calculation doesn't show which way it moves a threshold.", "threshold_shift_of_all_cells_V": {"mean": -0.088, "standard_error": 0.072, "cells": 128, "mean_from_the_stack_with_no_layer": 0.177}, "r2SCAN": {"vacuum_step_hafnia_less_silica_eV": -0.901, "slab_gap_eV": 3.119, "highest_filled_state_shares": {"O": 0.94, "Si": 0.0, "Hf": 0.05, "B": 0.0, "Ti": 0.0}, "lowest_empty_state_shares": {"O": 0.19, "Si": 0.0, "Hf": 0.03, "B": 0.02, "Ti": 0.77}, "threshold_shift_V": -0.067, "largest_force_left_eV_per_angstrom": 0.073, "dopants": {"B": {"effective_coordination_number": 2.97, "oxygen_bond_angstrom": 1.37, "share_of_its_oxygens_on_Si": 0.25, "share_of_its_oxygens_on_Hf": 0.44}, "Ti": {"effective_coordination_number": 4.54, "oxygen_bond_angstrom": 1.898, "share_of_its_oxygens_on_Si": 0.11, "share_of_its_oxygens_on_Hf": 0.56}}, "Si_O_Si_bridges": 45, "oxygens_on_one_Si": 6, "O_O_bonds": 0}, "structure_from_the_learned_potentials": {"cell_angstrom": [10.5, 10.5, 29.0], "elements": "O O O Si O O Si O O Si Si Si O O Si Si O Si O Si O Si Si Si O O Si O Si O O O Si Si O O Si O O Si O O Si O O O O O O O O O O Si O Si Si O O Si O O O O O O O O Si O O O O Hf Hf O O O O O O O O Hf Hf O O Hf O O O Hf O O O O Hf Hf O O O O Hf O Hf O O O Hf O Hf Hf O O O O O Hf Hf Hf O O O Hf Hf O O Hf O Hf O O O Hf O Hf O O O O Hf O Hf O O O B O O O O O B B O B O O Ti B Ti O O B O", "tags": "011011110011110001000010000011011101011110111101000011001110011110001010212112212221211212111111112222111222212212111221122122111222221121122211111111111111111111111", "positions_angstrom": [[9.99, 1.163, 5.459], [6.602, 1.338, 10.699], [3.903, 7.249, 12.709], [6.334, 0.602, 7.249], [10.147, 8.398, 9.447], [7.909, 5.269, 12.478], [8.452, 3.903, 11.844], [2.093, 0.15, 11.645], [8.33, 4.993, 7.952], [7.31, 4.896, 9.216], [0.106, 1.502, 9.234], [4.286, 9.031, 9.726], [8.119, 9.592, 10.79], [0.801, 2.451, 10.309], [10.016, 8.405, 7.84], [2.273, 7.023, 7.069], [2.165, 5.665, 6.171], [7.615, 6.607, 11.649], [5.89, 4.426, 8.535], [10.462, 2.546, 6.248], [2.137, 4.033, 8.24], [7.879, 7.685, 6.026], [3.731, 4.1, 11.916], [8.198, 4.75, 6.335], [9.816, 9.944, 7.339], [5.176, 10.099, 6.697], [4.969, 8.501, 6.919], [7.59, 0.715, 6.23], [6.238, 2.082, 12.076], [7.091, 6.238, 10.128], [8.616, 7.689, 7.463], [4.962, 3.05, 11.844], [0.899, 3.711, 11.286], [9.492, 8.728, 10.89], [2.608, 6.528, 8.594], [8.049, 3.868, 10.253], [9.007, 10.452, 6.014], [2.243, 3.477, 12.165], [3.642, 4.86, 10.456], [7.71, 0.433, 9.986], [3.867, 0.143, 9.529], [3.49, 7.952, 6.474], [5.179, 8.226, 12.524], [9.04, 7.355, 11.574], [9.12, 1.172, 9.747], [5.987, 0.998, 13.194], [8.546, 9.016, 5.262], [10.034, 3.771, 12.135], [6.987, 0.029, 8.614], [0.841, 7.789, 7.118], [8.214, 6.169, 5.492], [1.482, 3.083, 5.888], [5.15, 8.913, 11.069], [5.417, 0.162, 14.414], [6.249, 7.796, 6.181], [5.566, 3.624, 7.136], [2.402, 5.151, 9.419], [6.557, 7.398, 12.554], [1.14, 0.25, 9.141], [2.477, 4.132, 6.656], [10.492, 2.224, 7.831], [7.618, 2.762, 12.588], [5.148, 9.197, 13.793], [2.696, 8.665, 10.01], [4.004, 4.983, 13.255], [5.664, 2.043, 7.449], [4.088, 3.887, 6.508], [4.992, 8.235, 8.508], [2.347, 10.277, 10.081], [6.736, 4.058, 6.088], [1.086, 5.064, 10.385], [9.41, 3.754, 5.905], [3.561, 0.351, 21.724], [8.828, 0.206, 19.619], [2.149, 5.608, 22.209], [4.86, 9.285, 19.381], [7.738, 9.013, 20.046], [8.769, 2.109, 23.689], [8.771, 9.105, 23.69], [4.962, 5.682, 19.922], [1.034, 0.358, 21.924], [6.285, 3.859, 21.924], [0.712, 9.109, 23.736], [5.735, 9.32, 17.533], [10.065, 0.357, 23.316], [10.054, 3.53, 17.56], [4.101, 9.161, 16.378], [2.15, 9.107, 22.209], [5.223, 3.916, 18.092], [8.77, 5.609, 23.691], [6.496, 0.071, 15.626], [1.204, 2.323, 18.19], [2.371, 3.835, 18.123], [10.16, 2.054, 19.641], [2.526, 5.713, 20.103], [4.072, 0.911, 14.903], [3.762, 7.342, 19.596], [9.162, 3.845, 19.662], [8.813, 7.352, 21.732], [3.52, 9.105, 23.682], [8.813, 0.353, 21.733], [0.711, 2.108, 23.737], [3.686, 0.448, 19.665], [9.189, 7.018, 15.844], [1.066, 9.147, 18.448], [6.286, 0.36, 21.924], [3.56, 3.855, 21.726], [1.032, 3.858, 21.921], [4.813, 7.358, 23.311], [7.636, 8.653, 16.675], [7.401, 9.109, 22.217], [2.148, 2.109, 22.209], [1.631, 9.542, 16.038], [5.959, 2.108, 23.737], [7.617, 5.533, 20.061], [1.435, 9.914, 13.75], [2.376, 2.168, 20.061], [4.812, 0.357, 23.309], [10.065, 3.857, 23.315], [6.312, 5.585, 18.493], [5.343, 7.266, 17.943], [1.034, 7.357, 21.923], [6.286, 7.359, 21.926], [3.624, 3.996, 19.614], [4.813, 3.857, 23.31], [5.96, 5.607, 23.738], [7.296, 0.37, 18.105], [8.503, 0.151, 16.288], [9.906, 10.49, 17.824], [7.4, 2.109, 22.216], [3.518, 2.106, 23.68], [3.52, 5.609, 23.681], [0.713, 5.606, 23.736], [10.065, 7.357, 23.315], [4.905, 2.108, 19.951], [9.131, 7.234, 19.627], [3.562, 7.353, 21.724], [7.609, 2.088, 20.039], [2.408, 9.067, 20.08], [8.81, 3.856, 21.733], [7.4, 5.608, 22.218], [5.959, 9.11, 23.737], [6.204, 2.151, 18.498], [10.143, 5.539, 19.75], [4.688, 0.835, 17.711], [2.565, 7.648, 17.916], [0.764, 9.831, 14.933], [10.234, 9.022, 19.901], [7.782, 3.69, 17.94], [9.946, 10.041, 15.077], [10.398, 7.586, 17.762], [1.844, 1.789, 16.293], [1.16, 10.014, 12.416], [10.432, 7.149, 16.426], [2.19, 0.365, 18.272], [8.832, 3.136, 17.124], [8.547, 2.155, 16.252], [0.041, 9.473, 11.86], [3.083, 0.548, 16.366], [3.849, 6.266, 13.676], [2.781, 7.765, 16.08], [7.998, 6.677, 17.87], [1.079, 7.033, 15.738], [8.251, 7.449, 16.756], [3.696, 6.595, 15.001]]}, "structure_after_r2SCAN": {"cell_angstrom": [10.5, 10.5, 29.0], "elements": "O O O Si O O Si O O Si Si Si O O Si Si O Si O Si O Si Si Si O O Si O Si O O O Si Si O O Si O O Si O O Si O O O O O O O O O O Si O Si Si O O Si O O O O O O O O Si O O O O Hf Hf O O O O O O O O Hf Hf O O Hf O O O Hf O O O O Hf Hf O O O O Hf O Hf O O O Hf O Hf Hf O O O O O Hf Hf Hf O O O Hf Hf O O Hf O Hf O O O Hf O Hf O O O O Hf O Hf O O O B O O O O O B B O B O O Ti B Ti O O B O", "tags": "011011110011110001000010000011011101011110111101000011001110011110001010212112212221211212111111112222111222212212111221122122111222221121122211111111111111111111111", "positions_angstrom": [[9.99, 1.163, 5.459], [6.589, 1.13, 10.848], [3.912, 7.129, 12.637], [6.334, 0.602, 7.249], [10.178, 8.337, 9.437], [7.813, 5.227, 12.478], [8.404, 3.878, 11.845], [2.057, 0.096, 11.705], [8.33, 4.993, 7.952], [7.31, 4.896, 9.216], [0.066, 1.501, 9.244], [4.245, 9.015, 9.714], [8.122, 9.471, 10.725], [0.738, 2.471, 10.309], [10.016, 8.405, 7.84], [2.273, 7.023, 7.069], [2.165, 5.665, 6.171], [7.602, 6.583, 11.651], [5.89, 4.426, 8.535], [10.462, 2.546, 6.248], [2.137, 4.033, 8.24], [7.879, 7.685, 6.026], [3.728, 4.008, 11.871], [8.198, 4.75, 6.335], [9.816, 9.944, 7.339], [5.176, 10.099, 6.697], [4.969, 8.501, 6.919], [7.59, 0.715, 6.23], [6.209, 1.998, 12.147], [7.083, 6.234, 10.124], [8.616, 7.689, 7.463], [4.94, 2.938, 11.778], [0.864, 3.728, 11.282], [9.498, 8.633, 10.871], [2.608, 6.528, 8.594], [8.013, 3.843, 10.25], [9.007, 10.452, 6.014], [2.216, 3.449, 12.138], [3.64, 4.806, 10.432], [7.703, 0.352, 10.009], [3.828, 0.13, 9.564], [3.49, 7.952, 6.474], [5.142, 8.16, 12.471], [9.064, 7.258, 11.567], [9.087, 1.145, 9.768], [5.902, 1.089, 13.409], [8.546, 9.016, 5.262], [9.994, 3.812, 12.125], [6.987, 0.029, 8.614], [0.841, 7.789, 7.118], [8.214, 6.169, 5.492], [1.482, 3.083, 5.888], [5.13, 8.849, 11.026], [5.227, 0.078, 14.438], [6.249, 7.796, 6.181], [5.566, 3.624, 7.136], [2.398, 5.147, 9.416], [6.57, 7.424, 12.543], [1.107, 0.251, 9.194], [2.477, 4.132, 6.656], [10.492, 2.224, 7.831], [7.597, 2.711, 12.581], [4.997, 9.186, 13.674], [2.658, 8.647, 10.014], [4.045, 4.876, 13.202], [5.664, 2.043, 7.449], [4.088, 3.887, 6.508], [4.992, 8.235, 8.508], [2.311, 10.257, 10.128], [6.736, 4.058, 6.088], [1.083, 5.079, 10.385], [9.41, 3.754, 5.905], [3.243, -0.012, 21.709], [8.524, -0.148, 19.611], [1.831, 5.245, 22.194], [4.549, 8.939, 19.354], [7.424, 8.648, 20.021], [8.452, 1.746, 23.673], [8.453, 8.742, 23.674], [4.655, 5.343, 19.896], [0.716, -0.005, 21.908], [5.967, 3.496, 21.909], [0.394, 8.746, 23.72], [5.443, 8.977, 17.519], [9.747, -0.006, 23.301], [9.759, 3.191, 17.564], [3.799, 8.87, 16.346], [1.832, 8.745, 22.194], [4.921, 3.557, 18.104], [8.452, 5.246, 23.676], [6.223, -0.195, 15.682], [0.893, 1.956, 18.172], [2.082, 3.45, 18.095], [9.843, 1.699, 19.627], [2.216, 5.356, 20.071], [3.834, 0.721, 14.934], [3.449, 6.989, 19.576], [8.846, 3.501, 19.654], [8.495, 6.989, 21.716], [3.202, 8.743, 23.667], [8.495, -0.01, 21.717], [0.393, 1.746, 23.721], [3.384, 0.099, 19.653], [8.896, 6.686, 15.817], [0.766, 8.802, 18.431], [5.968, -0.003, 21.908], [3.242, 3.492, 21.71], [0.714, 3.495, 21.906], [4.495, 6.995, 23.295], [7.355, 8.321, 16.663], [7.083, 8.746, 22.201], [1.83, 1.746, 22.193], [1.338, 9.213, 16.009], [5.641, 1.745, 23.722], [7.297, 5.178, 20.038], [1.253, 9.879, 13.797], [2.058, 1.801, 20.043], [4.494, -0.006, 23.294], [9.747, 3.494, 23.3], [6.003, 5.239, 18.469], [5.044, 6.928, 17.91], [0.717, 6.994, 21.907], [5.968, 6.996, 21.91], [3.318, 3.642, 19.595], [4.495, 3.495, 23.294], [5.642, 5.245, 23.722], [7.016, 0.022, 18.111], [8.242, -0.178, 16.286], [9.631, 10.164, 17.812], [7.082, 1.746, 22.2], [3.2, 1.743, 23.664], [3.202, 5.246, 23.665], [0.395, 5.244, 23.72], [9.747, 6.994, 23.3], [4.602, 1.748, 19.953], [8.818, 6.887, 19.612], [3.244, 6.991, 21.709], [7.298, 1.745, 20.035], [2.095, 8.705, 20.062], [8.492, 3.493, 21.717], [7.082, 5.246, 22.202], [5.642, 8.747, 23.722], [5.901, 1.801, 18.498], [9.822, 5.196, 19.754], [4.394, 0.498, 17.708], [2.276, 7.328, 17.881], [0.511, 9.618, 14.92], [9.924, 8.673, 19.88], [7.478, 3.334, 17.919], [9.684, 9.757, 15.034], [10.095, 7.255, 17.727], [1.513, 1.409, 16.273], [1.088, 9.971, 12.447], [10.139, 6.823, 16.391], [1.903, 0.008, 18.247], [8.538, 2.795, 17.119], [8.278, 1.816, 16.236], [0.009, 9.418, 11.833], [2.818, 0.234, 16.343], [3.784, 6.15, 13.599], [2.474, 7.476, 16.043], [7.699, 6.322, 17.839], [0.794, 6.713, 15.707], [7.965, 7.11, 16.743], [3.45, 6.446, 14.888]]}, "run_times": ["melt and quench of 2 cells with the learned potential PET-MAD, 64 runs (165 atoms): 2,406 to 5,073 s each on 4 vCPUs (AMD EPYC, Intel Xeon).", "r²SCAN relaxation, 128 runs (165 atoms): 118 to 1,093 s each on 16 vCPUs (AMD EPYC, Intel Xeon).", "HSE06 single point, 4 runs (165 atoms): 463 to 652 s each on 16 vCPUs (AMD EPYC, Intel Xeon)."]}